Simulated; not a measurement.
{"formula": "Rb3U2PuO9", "space_group": "P3m1", "property": "Bader charges", "method": {"name": "r²SCAN+U (U = 1 eV on uranium and 1 eV on Pu), with Bader's analysis of the density", "program": "our DFT code", "known_error": "In our tests on over 100 crystals, our DFT code's and VASP's mean charges of an element differed by 0.01 e in the median, and by about 0.3 e at most, in perchlorates, where our DFT code's match a calculation with all the electrons."}, "notes": ["Sites are numbered by element in the order of the structure's list, and are given only where an element's atoms differ by 0.05 e or more.", "A Bader charge is not an oxidation state: in a salt it's usually smaller, and in an alloy it also counts how the atoms share the space.", "Our own script averages the atoms' charges, and gives any maximum of the density on a bond between two like atoms of a non-metal or metalloid to those atoms.", "The values leave out spin–orbit coupling.", "The remaining notes are on the crystal's structure and ground state.", "The ground state's moments on uranium and plutonium are the spins alone, without the orbital moments that spin–orbit coupling brings. The real moments on uranium and plutonium, and their order, may be quite different, or they may vanish.", "In our tests on UO₂, CeO₂ and CeF₃, the gap in r²SCAN+U was about 1 to 3 eV too narrow (against the measured gaps in Chen and Kaltsoyannis, J. Phys. Chem. C 126, 11426, 2022; Lukens et al., Chemical Science, 2023; and Itoh et al., Journal of Luminescence, 2009).", "With spin–orbit coupling a gap in r²SCAN+U is usually too narrow, so it needn't be nearer the real one than the gap without.", "r²SCAN+U can choose the wrong magnetic order, or give one to a crystal that really has none.", "With a U, an order of the f orbitals can distort a crystal far more than it really does."], "caution": "The crystal's structure or ground state is in some doubt; see the notes after the results.", "values": {"mean_charges_e": {"Rb": 0.84, "U": 2.92, "Pu": 2.49, "O": -1.2}, "charges_of_unlike_sites_e": {"U1": 2.83, "U2": 3.0}, "mean_basin_volumes_Å3": {"Rb": 22.3, "U": 14.8, "Pu": 16.2, "O": 14.8}}, "structure": {"cell": {"a": 6.129, "c": 7.546}, "sites": [["Rb", "1a", 0, 0, 0], ["Rb", "1b", "1/3", "2/3", 0.3306], ["Rb", "1c", "2/3", "1/3", 0.6646], ["U", "1a", 0, 0, 0.4976], ["U", "1b", "1/3", "2/3", 0.8309], ["Pu", "1c", "2/3", "1/3", 0.1673], ["O", "3d", 0.1703, 0.8297, 0.6689], ["O", "3d", 0.4937, 0.5063, 0.9877], ["O", "3d", 0.8361, 0.1639, 0.3377]], "relaxed_in": "r²SCAN+U (U = 1 eV on uranium and 1 eV on Pu)", "starting_structure": "a calculated one from the Alexandria database"}, "ground_state": {"method": "r²SCAN+U", "program": "our DFT code", "energy_above_hull_meV_per_atom": 43, "magnetic_order": "antiferromagnetic", "kind_of_order_is_decided_in_this_method": false}, "notes_on_the_results": {"notes": ["The remaining notes are on the crystal's structure and ground state.", "The crystal's structure is within 0.1 Å of space group P-3m1.", "The crystal's relaxation began in space group P-3m1 with 15 atoms in the primitive cell, and didn't keep that symmetry.", "The magnetic order is undecided, since the lowest states are too close to rank with confidence."]}, "run_times": {"this_property": ["Our DFT code, r²SCAN+U single point with Bader charges (30 atoms, 72 k-points, spin-polarised): 2.9 min on 16 vCPUs (Intel Xeon)."]}}